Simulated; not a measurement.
{"property": "capture of carriers at a defect's level", "host": "monoclinic HfO₂", "formula": "HfO2", "space_group": "P2_1/c", "defect": "Ir on a site of Hf", "symbol": "Ir_Hf", "level": "(-4/-5)", "method": "Every value is calculated by DFT, and not measured, in our plane-wave PAW DFT code. Each is under its method's name: the screened hybrid HSE06; DD-r²SCAN, which is r²SCAN with a share of 1/ε∞ = 0.22 of unscreened exact exchange; the middle-range hybrid HISS; or plain r²SCAN, whose gap is too narrow. The cell has 144 sites, on r²SCAN's lattice, with one mean-value k-point and smooth cutoffs centred on 510 eV (HSE06 and HISS) and 570 eV (DD-r²SCAN and r²SCAN). Each charge's start came from a search of many sites, shapes and spins in r²SCAN and HSE06. HSE06 relaxed those starts. To find two states that a downhill path joins, one charge's structure is then given the other charge and relaxed. Each method relaxed both states at those spins, and followed each along the line through the minima, with closed shells kept unpolarised. Lower electronic states were searched for at both minima's structures, and not at the other points. The points take a looser SCF tolerance than the default, which moved a test's energy by under 0.2 meV. Where the carrier leaves its orbital on the defect, the difference of the two curves is extended as a straight line. Levels have Kumagai and Oba's correction (Phys. Rev. B 89, 195205), and count from that method's own band edges. The ions beyond the cell are added, as a second vibration that a point charge displaces, to the relaxation energies, Huang–Rhys factors, light, barriers and cross-sections. Cross-sections follow Alkauskas, Yan and Van de Walle (Phys. Rev. B 90, 075202), on each method's anharmonic curves. All take HSE06's electron–phonon coupling with the bands within 26 meV of the edge, uncorrected for the cell's charge, and a point charge's Sommerfeld factor at HSE06's harmonic mean mass. That analysis is by our own code. There is no spin–orbit coupling, dispersion term, vibrational entropy or narrowing of the gap by vibrations.", "lab_check": {"result": "This kind missed most of the marks that were set before it was compared with measurements. Only its levels passed. The figures are HSE06's, mostly for Si, Ge and GaN, and no gate oxide or silicon nitride was checked.", "levels": "Passed in HSE06 and DD-r²SCAN, and missed in the other two. 55 of 57 were found, and missed by 0.13 eV on average (10% of the gap), and by up to 0.67. DD-r²SCAN's missed by 0.13, HISS's by 0.18 and r²SCAN's by 0.28. Differences within a host missed by 0.14 eV, which is 90% of their mean size, though those over 0.2 eV had the right sign in 93% of pairs. The only three in oxides (Ga₂O₃ and ZnO) were all about 0.4 eV too shallow (34 to 71% of their depth). HSE06's gaps of GaN and AlN are 8% too narrow, and the other hybrids' 5 to 16% too wide. Oxides' gaps may be further off.", "relaxation_energies": "Missed. 20 were too large by 0.17 eV on average (53% of the measured mean), as an offset and not a factor, and the other hybrids' were larger still. In GaN about 0.07 eV of that comes from how the measured ones are defined. Changes within a host were good to 28%, and those over 0.1 eV had the right sign in 96% of pairs. Ten phonon energies were 37% too low, largely as they leave out the ions beyond the cell.", "light": "Missed. All 16 energies were too low, by 0.45 eV on average (17%; DD-r²SCAN's missed by 12% and HISS's by 11%) and by up to 1.3 in ZnO, though changes over 0.2 eV within a host all had the right sign. Ten widths in GaN were within 11% on average, but their order was unreliable.", "cross_sections": "Missed badly. 30 of 44 got a value. The 16 that release under three times their relaxation energy were off by a median factor of 10, and by up to 10⁵. The other 14 were off by a median factor of about 6,000, and by up to 10¹⁰ or more, nearly all too low, as were all 7 at attractive centres.", "barriers": "Missed. The cross-sections' own had a value for only 11, which missed by 0.02 eV on average, or as much as their size. Of the 16 classical barriers on the curves, 8 were under 0.1 eV, and the rest were 0.12 to 2.3 eV. So a high barrier or a small cross-section here doesn't show that the real capture is slow."}, "known_error": "A random sample, of 69 levels of 25 defects, was repeated in HSE06 in a cell about twice as large, at one k-point. In gaps over 2 eV the levels moved by 0.3% of the gap on average, the relaxation energies by 1.5% of their mean and the barriers by 5% of theirs. In narrower gaps those were 1.3%, 7% and 27%, the last mostly in a few cases. Cross-sections typically moved under twofold, but at worst by over 10⁵ (in Ge). By the later, fuller set of those repeats, about one in nine distances between the minima, and one in seven Huang–Rhys factors, moved by 10% or more. Searching 26 crossings in all coordinates changed their barriers by about 20% of their mean, and lowered 5 by over 0.1 eV. In a small cell, VASP's HSE06 repeated 172 sums of the two relaxation energies to 0.3% of their mean in the wider gaps, and to 0.5% in the narrower. In one more it ended in another electronic state, and was 55% higher. A barrier that rests on an extended curve is rough. Searching 47 defects again, with three times the random moves, found a state that was over 0.1 eV lower at 5 of their 154 stable charges (3%), all in oxides.", "definitions": "Q is the mass-weighted distance along the straight line from the higher charge's minimum (x = 0) to the lower's (x = 1). A charge's relaxation energy is its energy at the other's structure above its own minimum. Its phonon energy is from the cell's curvature along Q about that minimum, and its Huang–Rhys factor counts the phonons in its relaxation. A barrier on the curves is the least classical energy at which the two states meet, with the carrier at its band's edge. Tunnelling or a crossing off the line can make a real activation energy far lower, and a repulsive centre's field adds to it. Marcus's is (released − λ)²/4λ, for the mean relaxation energy λ, where the two are within twofold. A capture is inverted if it releases more than the final charge's relaxation energy. Light's energies are vertical ones, between the level and that band's edge. They're given where they lie in the gap and both charges keep the carrier on the defect, and don't show that it glows. A width is at half height, for a Gaussian. It takes one vibration along the line for all those in the cell, and so is narrower than they would give wherever soft and stiff ones both take part. A cross-section is for direct capture by many phonons alone, into one final structure, and is the coefficient over √(3kT/m), with the density-of-states mass. It leaves out capture through excited or hydrogen-like states, other vibrations, Auger capture and light, so a real one can be far larger. The carrier is taken to be in its band, though many oxides trap holes by themselves. A host's atom between the sites, with an empty site beside it, has sometimes just swung aside by about 1 Å, with its bonds whole. A small v is a vacancy.", "notes_with_values_in_HSE06_unless_they_name_another_method": ["In this host HSE06 traps a hole with no defect, about 0.11 eV from its band's edge. So a defect binds one only by as much as its level is deeper than that.", "Some of these results are doubtful; see the notes after them."], "band_gap_eV": {"HSE06": 5.72, "DD-r²SCAN": 6.58, "HISS": 6.58, "r²SCAN": 4.59}, "level_above_valence_band_eV": {"HSE06": 5.26, "DD-r²SCAN": 5.8, "HISS": 6.09, "r²SCAN": 4.43}, "distance_between_the_minima_u½Å": {"HSE06": 4.46, "DD-r²SCAN": 4.54, "HISS": 4.45, "r²SCAN": 4.51}, "longest_move_of_an_atom_Å": {"HSE06": 0.26, "DD-r²SCAN": 0.26, "HISS": 0.25, "r²SCAN": 0.26}, "part_of_each_relaxation_energy_from_ions_beyond_the_cell_eV": 0.28, "states": [{"charge": -4, "net_spin_μB": 1, "structure_in_HSE06": "One O lies between the sites, with 3 Hf at 2.04 to 2.37 Å and 4 O at 2.42 to 2.63 Å. One O lies between the sites, with 4 Hf at 2.12 to 2.28 Å and 5 O at 2.42 to 2.70 Å. One Ir lies 0.68 Å from a 7-fold site of Hf, with 4 O at 2.04 to 2.49 Å and 2 Hf at 2.63 to 2.67 Å. A 3-fold site of O is empty, 4.00 Å from the O, 1.77 Å from the O and 1.48 Å from the Ir. A 3-fold site of O is empty, 1.22 Å from the O, 1.23 Å from the O and 4.11 Å from the Ir. The two empty sites are 2.79 Å apart.", "relaxation_energy_eV": {"HSE06": 1.33, "DD-r²SCAN": 1.37, "HISS": 1.4, "r²SCAN": 1.27}, "phonon_energy_meV": {"HSE06": 21, "DD-r²SCAN": 21, "HISS": 22, "r²SCAN": 20}, "Huang_Rhys_factor": {"HSE06": 54.0, "DD-r²SCAN": 55.0, "HISS": 55.0, "r²SCAN": 53.0}}, {"charge": -5, "net_spin_μB": 0, "structure_in_HSE06": "One O lies between the sites, with 3 Hf at 2.05 to 2.32 Å and 4 O at 2.40 to 2.62 Å. One O lies between the sites, with 4 Hf at 2.15 to 2.24 Å and 5 O at 2.40 to 2.71 Å. One Ir lies 0.80 Å from a 7-fold site of Hf, with 3 O at 2.05 to 2.41 Å and 2 Hf at 2.50 to 2.65 Å. A 3-fold site of O is empty, 4.05 Å from the O, 1.84 Å from the O and 1.42 Å from the Ir. A 3-fold site of O is empty, 1.28 Å from the O, 1.17 Å from the O and 3.97 Å from the Ir. The two empty sites are 2.79 Å apart.", "relaxation_energy_eV": {"HSE06": 1.23, "DD-r²SCAN": 1.29, "HISS": 1.32, "r²SCAN": 1.1}, "phonon_energy_meV": {"HSE06": 21, "DD-r²SCAN": 21, "HISS": 22, "r²SCAN": 20}, "Huang_Rhys_factor": {"HSE06": 48.0, "DD-r²SCAN": 51.0, "HISS": 51.0, "r²SCAN": 44.0}}], "electron_capture": {"reaction": "Ir_Hf(-4) + e⁻ → Ir_Hf(-5)", "centre": "repulsive", "energy_released_eV": {"HSE06": 0.46, "DD-r²SCAN": 0.78, "HISS": 0.49, "r²SCAN": 0.15}, "barrier_on_the_curves_eV": {"DD-r²SCAN": 0.06}, "Marcus's_barrier_eV": {"HSE06": 0.13, "DD-r²SCAN": 0.06, "HISS": 0.14, "r²SCAN": 0.22}, "absorbed_light_that_frees_the_carrier_eV": {"HSE06": 1.79, "DD-r²SCAN": 2.15, "HISS": 1.88, "r²SCAN": 1.42}, "doubts_on_the_cross_section": "With the coupling at Ir_Hf(-4) instead, HSE06 gives 1.6e-22 cm². A point charge overstates the repulsion of so heavy or weakly screened a carrier.", "direct_multiphonon_cross_section_at_300_K_cm²": {"HSE06": 1.7e-24, "DD-r²SCAN": 3.7e-23, "HISS": 1.1e-24, "r²SCAN": "under 1e-24"}, "its_range_among_the_hybrids_in_decades": 1.5, "in_HSE06": {"coupling_eV_per_u½Å": 0.0062, "coupling_taken_at": "Ir_Hf(-5)", "Sommerfeld_factor_at_300_K": 1.7e-07, "coefficient_at_300_K_cm³_per_s": 1.6e-17, "cross_section_cm²": {"150 K": "under 1e-24", "450 K": 4.9e-23}}}, "hole_capture": {"reaction": "Ir_Hf(-5) + h⁺ → Ir_Hf(-4)", "centre": "attractive", "energy_released_eV": {"HSE06": 5.26, "DD-r²SCAN": 5.8, "HISS": 6.09, "r²SCAN": 4.43}, "barrier_rests_on_an_extended_curve_in": "HSE06, DD-r²SCAN, HISS and r²SCAN", "barrier_on_the_curves_eV": {"HSE06": "over 2.5", "DD-r²SCAN": "over 2.5", "HISS": "over 2.5"}, "Marcus's_barrier_eV": {"HSE06": "over 2.5", "DD-r²SCAN": "over 2.5", "HISS": "over 2.5", "r²SCAN": 2.22}, "emitted_light_eV": {"HSE06": 3.93, "DD-r²SCAN": 4.43, "HISS": 4.69, "r²SCAN": 3.16}, "its_width_at_0_K_eV": {"HSE06": 0.5, "DD-r²SCAN": 0.51, "HISS": 0.51, "r²SCAN": 0.49}, "doubts_on_the_cross_section": "In HSE06 the capture releases over three times its relaxation energy, where one vibration gives far too little, and other routes usually take over. An attractive centre often captures much faster through its hydrogen-like states.", "direct_multiphonon_cross_section_at_300_K_cm²": {"HSE06": "under 1e-24", "DD-r²SCAN": "under 1e-24", "HISS": "under 1e-24", "r²SCAN": "under 1e-24"}, "in_HSE06": {"coupling_eV_per_u½Å": 0.0057, "coupling_taken_at": "Ir_Hf(-4)", "Sommerfeld_factor_at_300_K": 75.0}}, "agreement_between_methods": {"the_level_lies": {"in the gap's upper half": "HSE06, DD-r²SCAN, HISS and r²SCAN"}, "the_lower_barrier_on_the_curves_is": {"the electron's": "HSE06, DD-r²SCAN, HISS and r²SCAN"}, "the_electron's_capture_is": {"not inverted": "HSE06, DD-r²SCAN, HISS and r²SCAN"}, "the_hole's_capture_is": {"inverted": "HSE06, DD-r²SCAN, HISS and r²SCAN"}, "range_of_λ_among_the_hybrids_as_percent_of_its_mean": 6}, "atoms_in_HSE06": {"orbital_that_takes_the_carrier": "By Löwdin's projections at x = 0.5 and one k-point, which can make like atoms differ, it has 64% on Ir1 (mostly d), 8% on O5 (mostly p), 6% on Hf6 (mostly d) and 6% on O9 (mostly p), and 2% on the half of the atoms that is furthest from the defect.", "bonds_and_near_distances_that_change_most_Å_from_-4_to_-5": ["O9–Ir1 2.491 → 2.711", "O5–Ir1 2.217 → 2.406", "Hf3–Ir1 2.627 → 2.502", "Hf1–O10 2.464 → 2.559", "Hf7–O12 2.365 → 2.452", "Hf6–O11 2.105 → 2.189"], "columns": "atom | place at x = 0, in Å from the defect's middle | move to x = 1, in Å | moments at x = 0 and 1, in μB | Bader charges likewise", "nearest_atoms": ["O1 | -0.43 0.94 2.33 | 0.00 -0.01 0.05 | 0.00 0.00 | -1.34 -1.35", "O2 | 0.37 -0.29 0.41 | 0.01 0.03 0.06 | 0.00 0.00 | -1.39 -1.39", "Ir1 | -0.24 -0.76 -2.65 | -0.12 0.07 0.12 | 0.73 0.00 | 0.18 -0.24", "Hf1 | 1.79 -1.29 -0.99 | -0.09 0.04 0.02 | 0.00 0.00 | 2.63 2.59", "Hf2 | 1.40 1.39 1.55 | 0.00 -0.01 0.03 | 0.00 0.00 | 2.75 2.74", "Hf3 | -0.80 1.01 -0.79 | 0.00 0.02 0.02 | 0.00 0.00 | 2.58 2.51", "Hf4 | -1.11 -0.97 1.97 | -0.01 0.00 0.01 | 0.00 0.00 | 2.75 2.74", "O3 | 1.39 -1.95 -2.91 | -0.13 0.01 0.06 | 0.01 0.00 | -1.26 -1.27", "O4 | -2.09 0.11 -2.26 | -0.09 0.09 0.03 | 0.01 0.00 | -1.32 -1.30", "O5 | 0.85 0.56 -4.06 | 0.09 -0.07 -0.12 | 0.09 0.00 | -1.27 -1.28", "Hf5 | -1.54 1.09 4.42 | 0.01 -0.01 0.00 | 0.00 0.00 | 2.76 2.75", "O6 | -0.62 -0.69 4.11 | -0.01 -0.02 0.03 | 0.00 0.00 | -1.35 -1.35", "O7 | -2.31 0.05 0.34 | 0.01 0.01 0.04 | 0.00 0.00 | -1.42 -1.42", "O8 | 2.84 0.04 0.36 | 0.00 -0.01 0.00 | 0.00 0.00 | -1.40 -1.41", "O9 | -1.60 -2.74 -2.00 | -0.13 -0.22 0.02 | 0.08 0.00 | -1.35 -1.35", "Hf6 | -2.98 -1.48 -1.08 | 0.13 0.01 -0.06 | 0.02 0.00 | 2.75 2.67", "O10 | 3.20 -2.51 0.62 | 0.02 -0.02 0.02 | 0.00 0.00 | -1.41 -1.41", "O11 | -4.76 -0.38 -1.33 | 0.01 0.00 -0.01 | 0.00 0.00 | -1.37 -1.37", "O12 | 3.60 -5.16 -4.88 | 0.00 -0.01 -0.01 | 0.00 0.00 | -1.42 -1.41"]}, "curves_in_HSE06": {"columns": "x | Q in u½Å | the cell's energy in eV above its own minimum, of Ir_Hf(-4) | of Ir_Hf(-5). Brackets mark a point that the curve leaves out, as one charge's electrons are changing their state there or before it, and a dash one that wasn't obtained.", "points": ["-1.78 | -7.94 | (2.387) | –", "-1.22 | -5.43 | 1.353 | –", "-0.77 | -3.45 | 0.586 | (2.172)", "-0.37 | -1.64 | 0.136 | (1.601)", "0.00 | 0.00 | 0.000 | 0.950", "0.25 | 1.12 | 0.065 | 0.557", "0.50 | 2.23 | 0.260 | 0.255", "0.75 | 3.35 | 0.587 | 0.065", "1.00 | 4.46 | 1.043 | 0.000", "1.37 | 6.11 | 1.946 | 0.147", "1.74 | 7.76 | 3.122 | 0.607", "2.12 | 9.44 | (4.553) | 1.407", "2.51 | 11.18 | (6.285) | 2.608"]}, "host_crystal": {"primitive_cell_Å": ["5.1136 0.0000 -0.0068", "0.0000 5.1816 0.0000", "-0.8647 0.0000 5.2237"], "supercell_matrix": [[-1, 2, -1], [1, 2, 1], [2, -1, -1]], "nearest_image_Å": 12.4, "means_over_directions_in_r²SCAN": {"optical_permittivity": 4.55, "static_permittivity": 17.6, "mean_longitudinal_optical_phonon_meV": 83}, "masses_of_one_band_and_valley_in_HSE06": {"electron": {"density_of_states": 1.6, "harmonic_mean": 1.3}, "hole": {"density_of_states": 3.1, "harmonic_mean": 2.7}}}, "notes_on_the_results": {"notes_with_values_in_HSE06_unless_they_name_another_method": ["Ir_Hf(-4) is never the lowest charge (a negative U), by at least 0.26 eV: -3 and -5 are equal at 5.42 eV from the valence band's edge.", "This Ir_Hf(-5) lies 0.10 eV above the lowest that was found at that charge, and so is metastable. The level between the two charges' lowest states is at 5.16 eV from the valence band's edge.", "In HSE06, DD-r²SCAN, HISS and r²SCAN the charge correction of Ir_Hf(-5) is large or fits poorly, so the level is less sure."]}, "run_times": ["HSE06 relaxation and search for lower electronic states in our DFT code, 4 runs (144 atoms): 31 to 46 s each on one H200.", "HSE06 in our DFT code: both charges' relaxations, the points of both curves, and the searches for lower electronic states (144 atoms): 278 s on one H100.", "HSE06 relaxation of the perfect supercell, and band edges in the primitive cell, in our DFT code (144 atoms): 19 s on one H200.", "HSE06 electron–phonon couplings with the band edges in our DFT code (144 atoms): 174 s on one H200.", "DD-r²SCAN in our DFT code: both charges' relaxations, the points of both curves, and the searches for lower electronic states (144 atoms): 428 s on one H200.", "DD-r²SCAN relaxation of the perfect supercell, and band edges in the primitive cell, in our DFT code (144 atoms): 26 s on one H200.", "HISS in our DFT code: both charges' relaxations, the points of both curves, and the searches for lower electronic states (144 atoms): 387 s on one H200.", "HISS relaxation of the perfect supercell, and band edges in the primitive cell, in our DFT code (144 atoms): 49 s on one H200.", "r²SCAN in our DFT code: both charges' relaxations, the points of both curves, and the searches for lower electronic states (144 atoms): 1,162 s on 32 vCPUs (AMD EPYC).", "r²SCAN relaxation of the perfect supercell, and band edges in the primitive cell, in our DFT code (144 atoms): 21 s on 32 vCPUs (AMD EPYC)."]}